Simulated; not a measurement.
{"material": "amorphous Sc₁O₀.₉₁N₀.₃₉ on monolayer WSe₂", "family": "amorphous insulators on monolayer channels", "design": {"channel": "WSe2", "host": "Sc", "guest": null, "share": 0.1, "nitrogen": 0.3}, "what": "one periodic stack of amorphous Sc₁O₀.₉₁N₀.₃₉ and monolayer WSe₂, with two interfaces", "formula": "Sc57W12H8N23O55Se24", "method": "A stack is periodic, with one perfect trigonal prismatic sheet of 12 formula units between the two faces of a film of the insulator. The film was melted and quenched alone by the learned potential PET-MAD, with every mass set to 25 u, and four hydrogens on each face, which extra anions balance (two H₂O in an oxide). Restraints kept it within 21 Å, the anions apart, and each hydrogen on an anion near its face. That potential, with D3's dispersion, laid the sheet on the film and set the stack's height. Then r²SCAN+rVV10 relaxed its atoms for up to about eight steps at Γ, and r²SCAN at one other k-point lined up the sheet and the film's middle by the potentials at their atoms. The insulator's edges are medians over 6 cells of the glass alone, which PET-MAD quenched and r²SCAN relaxed. They are from PBE0 with 1/ε∞ of exact exchange, in one snapshot of PET-MAD's zero-point and 300 K vibrations. The sheet is cut from the 2H crystal, as r²SCAN+rVV10 relaxes that. Its edges are the free sheet's in HSE06, each moved as spin–orbit coupling moves r²SCAN's. The code is our DFT code, but for the crystal, the spin–orbit shifts and the glass's ε∞, which are VASP's.", "check_against_measurements": {"summary": "This method failed its check, against 20 barriers for holes by photoemission on MoS₂ and WS₂ of one or more layers. A change of insulator was 1.31 eV off (root mean square), where 0.5 was allowed and predicting no change gives 1.28. The values were 1.0 eV off, and the worst, one each of TiO₂ and ZnO, 2.5 eV. Three changes of channel on silica were 0.95 eV off, against 0.57. Six conduction edges by internal photoemission were from 0.4 eV too low to 1.4 eV too high. These figures are from before hydrogen was tethered to the anions in the melt. The channel's gap, which the barrier for electrons subtracts, is unchecked, as are the density, the permittivity and the bonds.", "properties": {}}, "caveats": ["The barriers rest on the dipoles of the film's faces, which the potential and the assumed amount of hydrogen set, and the standard errors leave that out. The potential feels no long-range field, and nothing keeps a film unpolarised. So a stack's barriers are for the film's middle, between faces whose own can differ by 2 eV. An insulator that is grown on a sheet may meet it quite differently, and its screening of the sheet's gap isn't included.", "A stack has a gap if r²SCAN gives it over 0.3 eV at its one k-point. The others are averaged in, and the mean is unsound if they are the majority.", "By our own rule, a cell is partly crystallised if its cations' strongest Bragg peak is over half a perfect crystal's. Glassy ones have 0.15 to 0.4 of it, and some lie between.", "The hybrid's gaps of these glasses can miss those of real films by about 2 eV either way. Silica's is 9.9 eV against a measured 8.9 (Afanas'ev and Stesmans, 2000).", "The quick quench leaves defects in some films, such as molecules of water, or silicon with under four anions."], "this_stack": {"electron_barrier_ev": 2.042, "hole_barrier_ev": 0.164, "r2scan_gap_at_one_k_point_ev": 0.895}, "mean_of_all_stacks": {"electron_barrier_ev": 1.882, "hole_barrier_ev": 0.324, "percent_with_a_gap": 100.0}, "partly_crystallised": false, "strongest_bragg_peak_of_the_cations": 0.293, "closest_pair_across_without_hydrogen": {"atoms": "Se–O", "angstrom": 2.82}, "hydrogens_on_no_anion": 0, "quench_ps": 14.4, "structure_from_learned_potential": {"lattice_angstrom": [[11.424, 0.0, 0.0], [-5.712, 9.894, 0.0], [0.0, 0.0, 23.518]], "sites_fractional": [["W", 0.1597, 0.641, 0.0594], ["Se", 0.8297, 0.3114, 0.9896], ["Se", 0.8295, 0.3093, 0.1294], ["W", 0.3276, 0.9783, 0.0603], ["Se", 0.9951, 0.6434, 0.9885], ["Se", 0.9945, 0.641, 0.1298], ["W", 0.1607, 0.1417, 0.0583], ["Se", 0.8289, 0.8083, 0.989], ["Se", 0.8278, 0.8091, 0.1307], ["W", 0.3288, 0.4757, 0.0587], ["Se", 0.9946, 0.1415, 0.9872], ["Se", 0.9947, 0.1422, 0.1294], ["W", 0.4955, 0.8089, 0.0598], ["Se", 0.1626, 0.4766, 0.9879], ["Se", 0.1607, 0.4732, 0.1279], ["W", 0.4959, 0.3101, 0.059], ["Se", 0.1614, 0.9751, 0.9886], ["Se", 0.1606, 0.977, 0.1307], ["W", 0.6616, 0.6425, 0.0598], ["Se", 0.3288, 0.3087, 0.9876], ["Se", 0.3274, 0.3083, 0.1287], ["W", 0.8287, 0.9756, 0.0591], ["Se", 0.4957, 0.6414, 0.989], ["Se", 0.4938, 0.6422, 0.1306], ["W", 0.6627, 0.143, 0.0592], ["Se", 0.3254, 0.8103, 0.9914], ["Se", 0.3279, 0.8095, 0.13], ["W", 0.8285, 0.477, 0.0593], ["Se", 0.4945, 0.1425, 0.9888], ["Se", 0.4976, 0.144, 0.1293], ["W", 0.995, 0.8094, 0.06], ["Se", 0.6622, 0.4772, 0.9883], ["Se", 0.6622, 0.4762, 0.1305], ["W", 0.9953, 0.3081, 0.0583], ["Se", 0.6613, 0.9758, 0.9889], ["Se", 0.6624, 0.9764, 0.1302], ["N", 0.0115, 0.2843, 0.7613], ["Sc", 0.5919, 0.9925, 0.8575], ["Sc", 0.7356, 0.388, 0.331], ["O", 0.7044, 0.9424, 0.4462], ["Sc", 0.9866, 0.3291, 0.566], ["Sc", 0.058, 0.4238, 0.4209], ["Sc", 0.1645, 0.9585, 0.6213], ["O", 0.6197, 0.5421, 0.6623], ["Sc", 0.0917, 0.8945, 0.3147], ["Sc", 0.5037, 0.6177, 0.7111], ["O", 0.7341, 0.4515, 0.4199], ["O", 0.9386, 0.6358, 0.562], ["Sc", 0.6491, 0.0349, 0.3676], ["Sc", 0.507, 0.5104, 0.3301], ["O", 0.6915, 0.7956, 0.7109], ["O", 0.6512, 0.4868, 0.2925], ["O", 0.1334, 0.5574, 0.3514], ["O", 0.3587, 0.1344, 0.251], ["O", 0.885, 0.5893, 0.6825], ["O", 0.3397, 0.7474, 0.5256], ["O", 0.4309, 0.6493, 0.6278], ["N", 0.2939, 0.1976, 0.478], ["N", 0.4495, 0.9507, 0.6766], ["N", 0.349, 0.4003, 0.5776], ["O", 0.9636, 0.8821, 0.6367], ["Sc", 0.805, 0.8585, 0.3932], ["O", 0.3041, 0.4647, 0.8356], ["N", 0.5887, 0.1938, 0.3629], ["O", 0.3477, 0.3871, 0.2827], ["O", 0.3088, 0.1421, 0.5934], ["O", 0.8847, 0.4133, 0.2687], ["Sc", 0.9135, 0.6408, 0.4196], ["N", 0.1811, 0.8567, 0.7543], ["Sc", 0.2782, 0.7498, 0.7545], ["Sc", 0.2139, 0.4511, 0.305], ["Sc", 0.6353, 0.5723, 0.4572], ["Sc", 0.2157, 0.7666, 0.398], ["Sc", 0.9062, 0.121, 0.465], ["O", 0.5251, 0.1602, 0.4839], ["O", 0.845, 0.0376, 0.5464], ["N", 0.4559, 0.7367, 0.764], ["O", 0.1378, 0.3213, 0.3733], ["O", 0.6262, 0.4662, 0.5313], ["Sc", 0.7237, 0.2797, 0.4496], ["Sc", 0.4339, 0.9384, 0.486], ["Sc", 0.2406, 0.462, 0.6426], ["Sc", 0.4655, 0.6958, 0.4178], ["O", 0.878, 0.8143, 0.3235], ["N", 0.1417, 0.5266, 0.5764], ["O", 0.702, 0.2305, 0.718], ["Sc", 0.1222, 0.197, 0.7135], ["Sc", 0.1802, 0.2075, 0.552], ["Sc", 0.3858, 0.7758, 0.2976], ["Sc", 0.1819, 0.4603, 0.7725], ["O", 0.8869, 0.7556, 0.7626], ["Sc", 0.8265, 0.6649, 0.2755], ["N", 0.5284, 0.6546, 0.5018], ["Sc", 0.6037, 0.1086, 0.6328], ["N", 0.7716, 0.4635, 0.7872], ["O", 0.2815, 0.5317, 0.4433], ["Sc", 0.9541, 0.6229, 0.7642], ["O", 0.7316, 0.7731, 0.5869], ["Sc", 0.7733, 0.8379, 0.793], ["O", 0.0709, 0.8255, 0.396], ["Sc", 0.4654, 0.2618, 0.5429], ["Sc", 0.3131, 0.553, 0.5272], ["N", 0.8624, 0.2432, 0.4112], ["O", 0.6733, 0.7082, 0.8569], ["O", 0.2908, 0.0647, 0.3754], ["Sc", 0.6594, 0.864, 0.5285], ["O", 0.5366, 0.537, 0.7808], ["O", 0.057, 0.6008, 0.452], ["Sc", 0.9955, 0.1449, 0.3317], ["O", 0.9928, 0.0399, 0.4148], ["N", 0.0902, 0.2939, 0.4964], ["Sc", 0.0505, 0.5903, 0.6414], ["O", 0.1024, 0.0689, 0.2942], ["Sc", 0.7729, 0.434, 0.5747], ["N", 0.8299, 0.739, 0.4633], ["Sc", 0.3822, 0.8011, 0.6138], ["N", 0.1749, 0.5803, 0.7005], ["Sc", 0.8069, 0.7233, 0.6777], ["Sc", 0.5518, 0.5714, 0.5819], ["Sc", 0.0786, 0.9547, 0.7734], ["O", 0.2299, 0.6055, 0.246], ["O", 0.1237, 0.5997, 0.8116], ["O", 0.4549, 0.794, 0.8816], ["O", 0.7484, 0.0612, 0.6643], ["O", 0.0856, 0.2798, 0.2628], ["O", 0.9466, 0.9388, 0.8486], ["O", 0.5225, 0.3392, 0.8505], ["N", 0.4805, 0.262, 0.7359], ["O", 0.0125, 0.7492, 0.2484], ["O", 0.5494, 0.9556, 0.5639], ["O", 0.6237, 0.675, 0.385], ["O", 0.5287, 0.9633, 0.2927], ["N", 0.1741, 0.1636, 0.8], ["O", 0.6973, 0.1953, 0.8714], ["O", 0.9013, 0.5871, 0.3357], ["Sc", 0.6654, 0.5269, 0.835], ["O", 0.2389, 0.8806, 0.4786], ["Sc", 0.5927, 0.941, 0.7352], ["O", 0.8923, 0.3839, 0.6324], ["O", 0.1931, 0.7962, 0.608], ["Sc", 0.0634, 0.618, 0.2834], ["Sc", 0.4414, 0.2167, 0.4146], ["Sc", 0.2581, 0.3365, 0.4375], ["Sc", 0.1384, 0.6956, 0.5281], ["Sc", 0.1485, 0.9967, 0.4517], ["N", 0.4338, 0.8583, 0.4047], ["O", 0.4569, 0.4059, 0.4036], ["N", 0.2421, 0.8272, 0.312], ["Sc", 0.6114, 0.2485, 0.8036], ["Sc", 0.9006, 0.7918, 0.5453], ["Sc", 0.371, 0.3315, 0.7974], ["Sc", 0.4109, 0.0441, 0.315], ["Sc", 0.2227, 0.2185, 0.2451], ["Sc", 0.3699, 0.0391, 0.7353], ["N", 0.7903, 0.0018, 0.3298], ["N", 0.0441, 0.2238, 0.6305], ["N", 0.5005, 0.0257, 0.7937], ["Sc", 0.4711, 0.6448, 0.8371], ["Sc", 0.3938, 0.2823, 0.6634], ["O", 0.4063, 0.6218, 0.3318], ["O", 0.0767, 0.9726, 0.537], ["O", 0.7309, 0.9888, 0.807], ["Sc", 0.9841, 0.1341, 0.8159], ["Sc", 0.6827, 0.3964, 0.7007], ["N", 0.5909, 0.2865, 0.616], ["N", 0.3024, 0.3918, 0.7107], ["O", 0.2175, 0.0843, 0.6919], ["Sc", 0.8815, 0.016, 0.6285], ["O", 0.9462, 0.0159, 0.7402], ["O", 0.8227, 0.3288, 0.5241], ["Sc", 0.8815, 0.2552, 0.6969], ["H", 0.4122, 0.1476, 0.2172], ["H", 0.8823, 0.3446, 0.2442], ["H", 0.2322, 0.5861, 0.206], ["H", 0.7649, 0.9568, 0.2907], ["H", 0.4323, 0.776, 0.9212], ["H", 0.9239, 0.8936, 0.8847], ["H", 0.1326, 0.6133, 0.8521], ["H", 0.7531, 0.2551, 0.9011]]}, "structure_after_r2scan": {"lattice_angstrom": [[11.424, 0.0, 0.0], [-5.712, 9.894, 0.0], [0.0, 0.0, 23.518]], "sites_fractional": [["W", 0.1719, 0.6101, 0.0607], ["Se", 0.8422, 0.2797, 0.9898], ["Se", 0.8406, 0.2783, 0.1309], ["W", 0.3397, 0.9479, 0.0604], ["Se", 0.0074, 0.6123, 0.9891], ["Se", 0.0066, 0.6112, 0.1316], ["W", 0.1729, 0.1107, 0.0588], ["Se", 0.8418, 0.7788, 0.9891], ["Se", 0.8387, 0.7773, 0.1307], ["W", 0.3409, 0.447, 0.058], ["Se", 0.0069, 0.1123, 0.988], ["Se", 0.0077, 0.1116, 0.131], ["W", 0.5082, 0.7793, 0.059], ["Se", 0.1726, 0.4457, 0.9879], ["Se", 0.1747, 0.4428, 0.1301], ["W", 0.5086, 0.2787, 0.0587], ["Se", 0.1732, 0.9445, 0.9883], ["Se", 0.1733, 0.9462, 0.1318], ["W", 0.6725, 0.6111, 0.0589], ["Se", 0.3407, 0.2784, 0.9875], ["Se", 0.3408, 0.2805, 0.1283], ["W", 0.8409, 0.9459, 0.0597], ["Se", 0.5073, 0.6133, 0.987], ["Se", 0.5066, 0.6121, 0.1301], ["W", 0.6736, 0.1117, 0.0596], ["Se", 0.3365, 0.778, 0.9911], ["Se", 0.3426, 0.7814, 0.1302], ["W", 0.8407, 0.4461, 0.0601], ["Se", 0.5066, 0.1107, 0.988], ["Se", 0.5086, 0.1136, 0.1309], ["W", 0.0083, 0.7789, 0.0607], ["Se", 0.6751, 0.4456, 0.9876], ["Se", 0.6732, 0.4453, 0.1306], ["W", 0.0081, 0.2783, 0.0599], ["Se", 0.675, 0.9461, 0.9883], ["Se", 0.6738, 0.9453, 0.1308], ["N", 0.0085, 0.294, 0.7633], ["Sc", 0.6063, 0.0165, 0.8589], ["Sc", 0.7343, 0.3919, 0.3304], ["O", 0.6954, 0.9468, 0.4475], ["Sc", 0.9808, 0.3361, 0.5661], ["Sc", 0.0542, 0.4298, 0.421], ["Sc", 0.1607, 0.9646, 0.623], ["O", 0.6097, 0.5436, 0.6634], ["Sc", 0.0858, 0.9009, 0.3169], ["Sc", 0.4973, 0.6238, 0.711], ["O", 0.7301, 0.4557, 0.4191], ["O", 0.9351, 0.6419, 0.5621], ["Sc", 0.6414, 0.0376, 0.3666], ["Sc", 0.5009, 0.5119, 0.3295], ["O", 0.6882, 0.8054, 0.7112], ["O", 0.6467, 0.488, 0.2911], ["O", 0.1358, 0.5693, 0.3511], ["O", 0.3687, 0.1603, 0.2489], ["O", 0.8781, 0.5955, 0.6817], ["O", 0.3376, 0.7519, 0.5244], ["O", 0.4246, 0.6551, 0.6282], ["N", 0.2891, 0.2013, 0.4785], ["N", 0.443, 0.9528, 0.6801], ["N", 0.3413, 0.4046, 0.5787], ["O", 0.9593, 0.8884, 0.6379], ["Sc", 0.7986, 0.8623, 0.3951], ["O", 0.3056, 0.4802, 0.8376], ["N", 0.5823, 0.1982, 0.361], ["O", 0.3428, 0.3948, 0.2787], ["O", 0.304, 0.1485, 0.5949], ["O", 0.8856, 0.4182, 0.2686], ["Sc", 0.9081, 0.6459, 0.4201], ["N", 0.1802, 0.8669, 0.7559], ["Sc", 0.2762, 0.7589, 0.7468], ["Sc", 0.2091, 0.4578, 0.3041], ["Sc", 0.6286, 0.5733, 0.4573], ["Sc", 0.209, 0.7721, 0.3981], ["Sc", 0.8999, 0.1251, 0.4659], ["O", 0.5203, 0.1624, 0.483], ["O", 0.844, 0.0344, 0.5475], ["N", 0.4486, 0.7421, 0.7644], ["O", 0.1322, 0.3274, 0.3717], ["O", 0.6175, 0.4667, 0.5311], ["Sc", 0.7183, 0.2836, 0.4492], ["Sc", 0.4321, 0.9415, 0.4849], ["Sc", 0.2344, 0.469, 0.6434], ["Sc", 0.459, 0.6955, 0.4176], ["O", 0.8756, 0.8216, 0.3261], ["N", 0.1357, 0.5332, 0.5755], ["O", 0.6976, 0.2384, 0.7171], ["Sc", 0.1214, 0.2065, 0.7146], ["Sc", 0.1754, 0.2135, 0.5533], ["Sc", 0.379, 0.7811, 0.303], ["Sc", 0.1799, 0.471, 0.774], ["O", 0.8835, 0.7616, 0.7627], ["Sc", 0.8207, 0.6706, 0.2786], ["N", 0.5232, 0.6575, 0.5017], ["Sc", 0.6003, 0.1164, 0.6361], ["N", 0.7729, 0.472, 0.7868], ["O", 0.276, 0.5329, 0.4429], ["Sc", 0.9554, 0.6321, 0.7626], ["O", 0.7243, 0.7694, 0.5887], ["Sc", 0.7763, 0.8493, 0.7914], ["O", 0.065, 0.831, 0.3976], ["Sc", 0.4592, 0.2633, 0.5429], ["Sc", 0.3063, 0.5548, 0.5269], ["N", 0.8572, 0.2469, 0.4099], ["O", 0.6771, 0.7228, 0.8581], ["O", 0.2844, 0.0671, 0.3741], ["Sc", 0.6558, 0.8672, 0.5298], ["O", 0.5361, 0.5507, 0.7813], ["O", 0.0529, 0.6065, 0.4516], ["Sc", 0.9881, 0.1494, 0.3322], ["O", 0.9882, 0.0464, 0.4156], ["N", 0.0846, 0.2988, 0.4964], ["Sc", 0.0433, 0.5977, 0.6395], ["O", 0.0989, 0.0756, 0.294], ["Sc", 0.7678, 0.4385, 0.5738], ["N", 0.8233, 0.7435, 0.4646], ["Sc", 0.3809, 0.8089, 0.6122], ["N", 0.1618, 0.582, 0.7], ["Sc", 0.7987, 0.7273, 0.6765], ["Sc", 0.5447, 0.5736, 0.5822], ["Sc", 0.0781, 0.9645, 0.7733], ["O", 0.2245, 0.6116, 0.2457], ["O", 0.1224, 0.6123, 0.8102], ["O", 0.4717, 0.8174, 0.8864], ["O", 0.7443, 0.0681, 0.6664], ["O", 0.0767, 0.2838, 0.262], ["O", 0.9475, 0.9485, 0.8495], ["O", 0.5272, 0.3573, 0.8522], ["N", 0.4777, 0.271, 0.738], ["O", 0.0011, 0.7504, 0.2465], ["O", 0.546, 0.9607, 0.5652], ["O", 0.6198, 0.6763, 0.3845], ["O", 0.5208, 0.9668, 0.2924], ["N", 0.1719, 0.1731, 0.8011], ["O", 0.7143, 0.2206, 0.8722], ["O", 0.8989, 0.5941, 0.3359], ["Sc", 0.6691, 0.5431, 0.8328], ["O", 0.2388, 0.8871, 0.478], ["Sc", 0.5915, 0.9464, 0.7365], ["O", 0.8849, 0.3904, 0.6316], ["O", 0.1916, 0.8034, 0.608], ["Sc", 0.0598, 0.627, 0.2827], ["Sc", 0.4337, 0.2178, 0.4143], ["Sc", 0.2497, 0.3372, 0.4365], ["Sc", 0.1357, 0.7022, 0.5278], ["Sc", 0.1429, 0.0003, 0.4536], ["N", 0.4271, 0.8579, 0.4019], ["O", 0.4487, 0.4064, 0.4023], ["N", 0.2326, 0.8343, 0.3109], ["Sc", 0.6122, 0.2638, 0.8041], ["Sc", 0.8961, 0.7982, 0.5465], ["Sc", 0.37, 0.3439, 0.7986], ["Sc", 0.4058, 0.0526, 0.312], ["Sc", 0.2142, 0.2234, 0.2447], ["Sc", 0.3698, 0.0486, 0.7385], ["N", 0.7833, 0.0032, 0.3298], ["N", 0.0389, 0.2324, 0.632], ["N", 0.5053, 0.0392, 0.7971], ["Sc", 0.4736, 0.6592, 0.8377], ["Sc", 0.3929, 0.291, 0.6641], ["O", 0.4018, 0.6228, 0.3315], ["O", 0.0759, 0.9747, 0.5379], ["O", 0.7342, 0.0006, 0.8076], ["Sc", 0.98, 0.1413, 0.8156], ["Sc", 0.681, 0.4049, 0.6997], ["N", 0.5856, 0.2916, 0.6168], ["N", 0.3001, 0.4035, 0.7126], ["O", 0.2137, 0.0918, 0.6939], ["Sc", 0.879, 0.0241, 0.632], ["O", 0.944, 0.0254, 0.74], ["O", 0.8181, 0.3333, 0.523], ["Sc", 0.8803, 0.2658, 0.6973], ["H", 0.4524, 0.2424, 0.2401], ["H", 0.8995, 0.3481, 0.2527], ["H", 0.236, 0.6025, 0.2058], ["H", 0.7615, 0.956, 0.2912], ["H", 0.3818, 0.8042, 0.8823], ["H", 0.9039, 0.8859, 0.8803], ["H", 0.129, 0.6309, 0.8504], ["H", 0.8051, 0.2949, 0.8745]]}, "definitions": "The barrier for holes is the channel's valence edge less the insulator's, and that for electrons is the insulator's conduction edge less the channel's. By our own rule, the glass's valence edge passes over one filled level for every 20 anions, which in oxides usually puts it 0.2 to 0.7 eV under the highest, and with nitrogen can put it further. Its conduction edge passes over up to as many empty levels that are spread over fewer than ten atoms.", "run_times": ["r²SCAN and HSE06 on the channel in our DFT code, 2 runs (3 to 12 atoms): 24 to 45 s each on 16 vCPUs (AMD EPYC, Intel Xeon).", "melt, quench and vibrations of the glass with PET-MAD, 6 runs (106 atoms): 2,208 to 2,354 s each on 4 vCPUs (AMD EPYC).", "r²SCAN relaxation of the glass in our DFT code, 6 runs (106 atoms): 88 to 335 s each on 16 vCPUs (AMD EPYC, Intel Xeon).", "levels of the glass in our DFT code, once with HSE06 and twice with dielectric-dependent PBE0, 6 runs (106 atoms): 229 to 548 s each on 16 vCPUs (AMD EPYC, Intel Xeon).", "melt and quench of the film with PET-MAD, 16 runs (143 atoms): 2,053 to 2,684 s each on 4 vCPUs (AMD EPYC).", "relaxation of the sheet on the film with PET-MAD and D3, 16 runs (179 atoms): 189 to 720 s each on 4 vCPUs (AMD EPYC).", "r²SCAN+rVV10 relaxation of the stack in our DFT code, 16 runs (179 atoms): 80 to 306 s each on 16 vCPUs (AMD EPYC, Intel Xeon)."]}